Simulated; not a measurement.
{"formula": "Rb2Sn(IO3)6", "space_group": "R-3", "property": "refractive index and optical absorption", "method": {"name": "r²SCAN by independent particles, moved to HSE06's gap, without excitons, local fields, phonons or spin–orbit coupling", "program": "dft", "known_error": "In our tests on 54 crystals with direct gaps over 1.2 eV, it missed the refractive index measured below the gap by 3% on average, while Abbe numbers were about a quarter too high, and absorption near the edge was often only half the measured."}, "notes": ["Coordinates of k are in the reciprocal axes of the conventional cell.", "The remaining notes are on the crystal's structure and ground state.", "The gap in r²SCAN is typically 20 to 30% too narrow, by our tests."], "caution": "Some of these results are doubtful; see the notes after them.", "values": {"refractive_index_at_long_wavelengths": 1.96, "electronic_permittivity": 3.83, "refractive_index_at_589_nm": 2.01, "refractive_index_at_589_nm_by_polarisation": {"across c": 1.98, "along c": 2.07}, "birefringence_at_long_wavelengths": 0.088, "birefringence_at_589_nm": 0.094, "abbe_number": 25, "onset_of_direct_absorption_at_1_per_μm_eV": 4.77, "onset_above_band_gap_eV": 0.18, "onset_of_direct_absorption_at_10_per_μm_eV": 4.87, "direct_absorption_at_589_nm_per_μm": 0, "efficiency_of_an_ideal_solar_cell_0.5_μm_thick_by_direct_absorption_percent": 0.0}, "structure": {"cell": {"a": 11.523, "c": 11.563}, "sites": [["Rb", "6c", 0, 0, 0.334], ["Sn", "3a", 0, 0, 0], ["I", "18f", 0.0177, 0.4033, 0.7786], ["O", "18f", 0.043, 0.5733, 0.3588], ["O", "18f", 0.0637, 0.1589, 0.1116], ["O", "18f", 0.0669, 0.5433, 0.1223]], "relaxed_in": "r²SCAN", "starting_structure": "a calculated one from the Materials Cloud three-dimensional crystals database, as copied in the data set Massive Atomic Diversity"}, "ground_state": {"method": "r²SCAN", "program": "dft", "energy_above_hull_meV_per_atom": 0, "magnetic_order": "none"}, "notes_on_the_results": {"notes": ["Every transition is moved up by 0.91 eV, which makes the least direct gap 4.77 eV, as in HSE06. The band gap in HSE06 is 4.58 eV, and without phonons nothing is absorbed between the two.", "The transition across r²SCAN's least direct gap, at the zone-boundary point k = (0, 1, 0.5), is allowed: its Kane energy 2|p|²/m is 1.71 eV, as a mean over polarisations (2.6 across c and 0.00 along c). That is summed over the 2 transitions within about 0.03 eV of the lowest.", "The polarisations' onsets lie close together: their spread, from where one reaches 1 per μm to where all do, is 0.07 eV.", "Up to 12 eV, the mean ε₂, smoothed by 0.1 eV, has peaks of 4.6 at 5.5 eV, 5.0 at 6.9 eV and 3.1 at 9.0 eV.", "Spin–orbit coupling, which is left out, narrows the least direct gap by 0.06 eV, and may move the onsets by as much.", "The onsets share the error of HSE06's gap. In our tests on crystals other than halides to which it gave 4 to 6 eV, HSE06 missed 14 measured band gaps by 0.4 eV on average, nearly always too narrow, and 28 edges of absorption by as much, either way."]}, "run_times": {"this_property": ["HSE06 single point with band energies (27 atoms, 3×3×3 k-mesh, bands at 4 k-points): 43 s on 16 vCPUs (AMD EPYC).", "r²SCAN single point with independent-particle optics, 2 runs (27 atoms, 54 k-points): 35 s (1 k-point for the optics, 50 empty bands) and 17 min (90 empty bands, k·p interpolation between the k-points) on 4 vCPUs (AMD EPYC).", "Together these used 81 vCPU-minutes."]}}